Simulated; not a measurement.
{"formula": "Sr2AlOsO6", "space_group": "Fm-3m", "property": "magnetic ground state among collinear orders", "method": {"name": "r²SCAN", "program": "dft", "known_error": "On insulators without a U in our tests, it told rightly whether a magnet has a net moment or is an antiferromagnet in 124 of 135, missed measured ordered moments by 0.4 μB on average, and gave an order to 9 of 22 that really have none. Its competing phases and elements may have used any of our builds. Put on one zero, their energies agreed within 0.13 meV per atom in nine of ten, but about one magnetic run in fifty ended in another state."}, "notes": ["The moments are spins alone, and a site's is that within a sphere whose radius is about 0.4 of its atom's shortest bond. That holds only a third to three quarters of a 4d or 5d ion's spin.", "The values with spin–orbit coupling rest on a further run, with no atom moved and the spins started along c. All the others leave it out.", "The magnetic orders were compared without spin–orbit coupling, which is strong on Os, and can change which is lowest."], "caution": "Some of these results are doubtful; see the notes after them.", "values": {"magnetic_order": "antiferromagnetic", "kind_of_order_is_decided_in_this_method": true, "net_moment_μB_per_formula_unit": 0.0, "site_moments_μB": {"Os": [1.29, -1.29], "O": [0.12, -0.12]}, "with_spin_orbit": {"sizes_of_spin_moments_μB": {"Os": 1.24}}, "without_it_on_the_same_k_points": {"sizes_of_spin_moments_μB": {"Os": 1.29}}, "list_of_orders": [{"order": "the ground state's order (spins opposed in 2/3 of the Os–Os pairs at 5.46 Å)", "energy_meV_per_magnetic_atom": -96}, {"order": "spins opposed in half of the Os–Os pairs at 5.46 Å", "energy_meV_per_magnetic_atom": -74}, {"order": "parallel spins", "energy_meV_per_magnetic_atom": 0}, {"order": "no moments", "energy_meV_per_magnetic_atom": 601}]}, "structure": {"cell": {"a": 7.719}, "sites": [["Sr", "8c", 0.25, 0.25, 0.25], ["Al", "4a", 0, 0, 0], ["Os", "4b", 0.5, 0.5, 0.5], ["O", "24e", 0.2464, 0, 0]], "relaxed_in": "r²SCAN", "starting_structure": "a calculated one from the Alexandria database"}, "ground_state": {"method": "r²SCAN", "program": "dft", "energy_above_hull_meV_per_atom": 0}, "notes_on_the_results": {"notes": ["By their coarse meshes of k-points, the list's energies can be several meV off.", "Spins are opposed in 2/3 of the Os–Os pairs at 5.46 Å and in none at 7.72 Å. The spins form alternating (100) layers, 3.9 Å apart.", "This is the lowest state found from four collinear starts. The list's distances and energies, per Os, are from rougher runs with fewer k-points, on the structure relaxed from parallel spins. With the two compared states relaxed and with the full k-points, this state lies 97 meV per Os below parallel spins. In the list, the state at +601 is a metal.", "Without a U, the gap in r²SCAN of a compound with moments on an open d shell can be several times too narrow."]}}